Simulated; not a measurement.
{"formula": "SnGe3Te4", "space_group": "Pmmm", "property": "surface energy and work function", "of": {"face": "(0 0 1)", "termination": "half a plane of GeTe, with GeTe at 2.07 Å and SnTe at 4.28 Å beneath it as cut"}, "method": {"name": "r²SCAN+rVV10 on a slab", "program": "dft", "known_error": "In our r²SCAN tests, work functions were 0.2 eV too low on average and up to 0.7 (37 faces of 16 crystals), and five elements' mean surface energies within 21% of measurement; compounds' are untested."}, "notes": ["The surface stress is rough: in our test on one face of a metal, it went from 0.8 to 1.9 N/m with the mesh and the thickness.", "The cut leaves half of one plane on each side, and a face that ends in a whole plane can have very different values.", "The cut breaks 15.5 Ge–Te (2.95 to 3.00 Å) bonds per nm², for the two new faces together.", "The slab is bare and stoichiometric. A learned potential (PET-OMat) chose its cut and starting positions, from which r²SCAN+rVV10 relaxed it, with its middle held. A reconstruction may have been missed, and no other thickness was tried.", "The values leave out spin–orbit coupling."], "caution": "Some of these results are doubtful; see the notes after them.", "structure": {"cell": {"a": 4.267, "b": 6.049, "c": 8.554}, "sites": [["Sn", "1a", 0, 0, 0], ["Ge", "1c", 0, 0, 0.5], ["Ge", "2t", 0.5, 0.5, 0.2531], ["Te", "1e", 0, 0.5, 0], ["Te", "1g", 0, 0.5, 0.5], ["Te", "2s", 0.5, 0, 0.2622]], "relaxed_in": "r²SCAN+rVV10", "starting_structure": "a calculated one from the Alexandria database", "slab": {"atoms": 32, "thickness_A": 17.1, "surface_cell": {"a": 6.05, "b": 8.53, "gamma": 90.0}}}, "values": {"surface_energy_J_per_m2": 0.43, "work_function_eV": 4.17, "tensile_surface_stress_averaged_over_directions_N_per_m": -0.1, "outer_atoms_move_out_from_slab_middle_A": {"Ge": -0.27, "Te": -0.07}}, "ground_state": {"method": "r²SCAN+rVV10", "program": "dft", "energy_above_hull_meV_per_atom": 53, "magnetic_order": "none"}, "notes_on_the_results": {"notes": ["Relaxed in a learned potential, the crystal itself gains a little by distorting, which may have lowered this surface energy by up to 0.03 J/m².", "Another cut of this face gives 0.46 J/m², as the mean of its two sides.", "Another cut of this face gives 0.45 J/m².", "The remaining notes are on the crystal's structure and ground state.", "Another structure of this formula, one from Alexandria in space group Pmn2_1, lies 13 meV per atom below the crystal.", "The ground state's bands, in r²SCAN+rVV10, touch or overlap only slightly, and that functional can close a real gap."]}, "run_times": {"this_property": ["The learned potential PET-OMat, first guess at the structure, which DFT may not use (8 atoms): 15 s on 4 vCPUs (Intel Xeon).", "The learned potential PET-OMat, screening and relaxations of candidate slabs, 4 runs (at most 128 atoms): from 26 s (1 face) to 2.3 min (13 faces) on 16 vCPUs, summing to 4.2 min.", "r²SCAN+rVV10 relaxation in a fixed cell, 6 runs (cell with vacuum): from 26 s (16 atoms, 54 k-points, 4 steps) to 51 s (32 atoms, 18 k-points, 5 steps) on 16 vCPUs (AMD EPYC), summing to 4.1 min.", "r²SCAN+rVV10 single point, 10 runs: from 12 s (8 atoms, 1,008 k-points) to 47 s (32 atoms, 63 k-points, cell with vacuum) on 16 vCPUs (AMD EPYC), summing to 4.9 min.", "r²SCAN+rVV10 single point with band energies, 6 runs (cell with vacuum): from 37 s (16 atoms, 117 k-points, bands at 26 k-points) to 61 s (24 atoms, 63 k-points, bands at 16 k-points) on 16 vCPUs (AMD EPYC), summing to 5.0 min.", "Together these used 4.9 vCPU-hours.", "These runs were for 6 cuts of its faces together."]}}